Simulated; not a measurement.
{"formula": "C2H8N2O3Pt", "space_group": "P2_12_12_1", "property": "electric field gradients and quadrupole couplings", "method": {"name": "r²SCAN+rVV10", "program": "dft", "known_error": "In our tests on 74 crystals, 83 quadrupole couplings of various elements lay typically 10% from the measured ones, and within 25% four times in five, though small ones can be far off."}, "notes": ["The gradients are for atoms at rest. Vzz is the tensor's principal value of largest size. A coupling is the size of eQVzz/h, for the isotope's tabulated quadrupole moment Q (Stone, IAEA, INDC(NDS)-0833, 2021). A site's number counts its element's sites in the structure's order.", "Spin–orbit coupling is left out, which can move the gradients at and beside Pt. In our tests it moved some heavy elements' by next to nothing, and Bi's in Bi₂Se₃ by over half.", "Our tests had no ²H, and no ¹⁴N in a molecule. Where water or a CH₃, NH₃ or NH₄ group turns, a measured coupling is an average, and can be far smaller.", "The remaining notes are on the crystal's structure and ground state.", "In a crystal of molecules, the gap in r²SCAN+rVV10 was typically 35 to 45% narrower than by G₀W₀ in our tests.", "With spin–orbit coupling a gap in r²SCAN+rVV10 is usually too narrow, so it needn't be nearer the real one than the gap without."], "values": {"sites": {"N1": {"Vzz_1e21_V_per_m2": -1.8, "asymmetry": 0.52, "Vzz_axis": "at 73° to the line to its nearest atom, an H", "isotope": "14N", "quadrupole_coupling_size_MHz": 0.889, "highest_NQR_line_MHz": 0.781}, "N2": {"Vzz_1e21_V_per_m2": -1.6, "asymmetry": 0.57, "Vzz_axis": "at 78° to the line to its nearest atom, an H", "isotope": "14N", "quadrupole_coupling_size_MHz": 0.793, "highest_NQR_line_MHz": 0.708}, "H1": {"Vzz_1e21_V_per_m2": 2.77, "asymmetry": 0.05, "isotope": "2H", "quadrupole_coupling_size_MHz": 0.191, "highest_NQR_line_MHz": 0.146}, "H2": {"Vzz_1e21_V_per_m2": 2.68, "asymmetry": 0.07, "isotope": "2H", "quadrupole_coupling_size_MHz": 0.185, "highest_NQR_line_MHz": 0.142}, "H3": {"Vzz_1e21_V_per_m2": 3.01, "asymmetry": 0.05, "isotope": "2H", "quadrupole_coupling_size_MHz": 0.208, "highest_NQR_line_MHz": 0.159}, "H4": {"Vzz_1e21_V_per_m2": 3.37, "asymmetry": 0.01, "isotope": "2H", "quadrupole_coupling_size_MHz": 0.233, "highest_NQR_line_MHz": 0.175}, "H5": {"Vzz_1e21_V_per_m2": 3.09, "asymmetry": 0.03, "isotope": "2H", "quadrupole_coupling_size_MHz": 0.214, "highest_NQR_line_MHz": 0.162}, "H6": {"Vzz_1e21_V_per_m2": 2.54, "asymmetry": 0.1, "isotope": "2H", "quadrupole_coupling_size_MHz": 0.175, "highest_NQR_line_MHz": 0.136}, "H7": {"Vzz_1e21_V_per_m2": 3.41, "asymmetry": 0.02, "isotope": "2H", "quadrupole_coupling_size_MHz": 0.236, "highest_NQR_line_MHz": 0.178}, "H8": {"Vzz_1e21_V_per_m2": 2.66, "asymmetry": 0.08, "isotope": "2H", "quadrupole_coupling_size_MHz": 0.184, "highest_NQR_line_MHz": 0.142}, "Pt": {"Vzz_1e21_V_per_m2": null}, "C1": {"Vzz_1e21_V_per_m2": 3.95, "asymmetry": 0.56}, "C2": {"Vzz_1e21_V_per_m2": 2.82, "asymmetry": 0.25}, "O1": {"Vzz_1e21_V_per_m2": -12.4, "asymmetry": 0.53, "isotope": "17O", "quadrupole_coupling_size_MHz": 7.67, "highest_NQR_line_MHz": 2.19}, "O2": {"Vzz_1e21_V_per_m2": 10.2, "asymmetry": 0.5, "isotope": "17O", "quadrupole_coupling_size_MHz": 6.33, "highest_NQR_line_MHz": 1.82}, "O3": {"Vzz_1e21_V_per_m2": 15.3, "asymmetry": 0.76, "isotope": "17O", "quadrupole_coupling_size_MHz": 9.48, "highest_NQR_line_MHz": 2.61}}}, "structure": {"cell": {"a": 5.545, "b": 7.076, "c": 14.011}, "sites": [["N", "4a", 0.0383, 0.0304, 0.1789], ["N", "4a", 0.0677, 0.8482, 0.789], ["H", "4a", 0.0808, 0.1634, 0.1535], ["H", "4a", 0.0696, 0.4422, 0.6954], ["H", "4a", 0.0405, 0.729, 0.8292], ["H", "4a", 0.0541, 0.8103, 0.719], ["H", "4a", 0.1376, 0.5026, 0.3384], ["H", "4a", 0.1112, 0.4483, 0.5323], ["H", "4a", 0.1455, 0.9368, 0.1433], ["H", "4a", 0.1811, 0.6864, 0.5082], ["Pt", "4a", 0.1068, 0.0349, 0.3209], ["C", "4a", 0.031, 0.506, 0.9877], ["C", "4a", 0.2502, 0.4419, 0.0429], ["O", "4a", 0.0363, 0.5126, 0.899], ["O", "4a", 0.1577, 0.0528, 0.4641], ["O", "4a", 0.2056, 0.4084, 0.1403]], "relaxed_in": "r²SCAN+rVV10", "starting_structure": "a measured one from the Crystallography Open Database"}, "ground_state": {"method": "r²SCAN+rVV10", "program": "dft", "energy_above_hull_meV_per_atom": 135, "magnetic_order": "none"}, "notes_on_the_results": {"notes": ["In 10²¹ V/m², Vzz comes out as −10.9 (asymmetry 0.72) at Pt. That isn't given as a value, since it's what is left of large parts that cancel, on which our codes have disagreed.", "By Löwdin's projections, N1's p orbital along the axis of Vzz holds 1.54 electrons, and the two across it 1.37 each on average; N2's p orbital along the axis of Vzz holds 1.54 electrons, and the two across it 1.38 each on average. These counts move charge from anions to cations, so they compare only between sites with like neighbours, and to about 0.03 electron. In our tests an imbalance of under 0.2 electron followed the gradient poorly."]}, "run_times": {"this_property": ["r²SCAN+rVV10 single point with electric field gradients (64 atoms, 80 k-points): 35 s on 16 vCPUs (Intel Xeon).", "r²SCAN+rVV10 single point (64 atoms, 80 k-points): 57 s on 16 vCPUs (Intel Xeon).", "Together these used 25 vCPU-minutes."]}}